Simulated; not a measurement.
{"formula": "Ag2PbO2", "space_group": "C2/c", "property": "surface energy and band edges", "of": {"face": "(3 1 -2)", "termination": "half a plane of Ag, with O at 0.75 Å beneath it as cut"}, "method": {"name": "r²SCAN on a slab, with HSE06 for the band edges that are marked so", "program": "dft", "known_error": "In our tests on ten faces, ionisation energies were on average 0.4 eV off in HSE06 and 0.8 in r²SCAN, and up to 1.1 and 1.7 too low (MgO), and seven faces' affinities 0.3 and 0.4 eV off on average, and up to 0.9 and 1.2; the surface energy is untested."}, "notes": ["The cut leaves half of one plane on each side, and a face that ends in a whole plane can have very different values.", "The cut breaks 6.1 Pb–O (2.44 Å) and 1.5 Ag–O (2.10 Å) bonds per nm², besides 9.1 Ag–Ag (3.04 to 3.20 Å) contacts, for the two new faces together.", "The slab is bare and stoichiometric. A learned potential (PET-OMat) chose its cut and starting positions, from which r²SCAN relaxed it, with its middle held. A reconstruction may have been missed.", "The remaining notes are on the crystal's structure and ground state.", "r²SCAN puts Cu's and Ag's filled d levels too high, so such a compound's gap is typically 0.8 to 1.5 eV too narrow, and can close."], "caution": "Some of these results are doubtful; see the notes after them.", "structure": {"cell": {"a": 9.174, "b": 8.901, "c": 6.084, "beta": 134.66}, "sites": [["Ag", "4a", 0, 0, 0], ["Ag", "4c", 0.25, 0.25, 0], ["Pb", "4e", 0, 0.3811, 0.25], ["O", "8f", 0.1915, 0.4451, 0.1209]], "relaxed_in": "r²SCAN", "starting_structure": "a measured one from the Crystallography Open Database", "slab": {"atoms": 120, "thickness_A": 16.1, "surface_cell": {"a": 11.04, "b": 12.43, "gamma": 73.7}}}, "values": {"surface_energy_J_per_m2": 0.46, "ionisation_energy_eV": 5.15, "electron_affinity_eV": 3.56, "ionisation_energy_hse06_eV": 5.6, "electron_affinity_hse06_eV": 3.35, "gap_at_face_eV": 1.58, "tensile_surface_stress_averaged_over_directions_N_per_m": 0.1, "outer_atoms_move_out_from_slab_middle_A": {"Ag": -0.64}}, "ground_state": {"method": "r²SCAN", "program": "dft", "energy_above_hull_meV_per_atom": 0, "magnetic_order": "none"}, "notes_on_the_results": {"notes": ["Relaxing forms new Ag–O bonds of 2.32 Å in place of severed ones.", "The values leave out spin–orbit coupling, which takes the crystal's gap from 1.58 to 1.51 eV, and can move both band edges.", "Another cut of this face, which the learned potential puts about as low or lower, wasn't calculated to the end or failed a check.", "The remaining notes are on the crystal's structure and ground state.", "Its cell's a ends 6% longer than in the measured structure from which it began, which is beyond the usual error."]}, "run_times": {"this_property": ["The learned potential PET-OMat, first guess at the structure, which DFT may not use (10 atoms): 8 s on 4 vCPUs (Intel Xeon).", "The learned potential PET-OMat, screening and relaxations of candidate slabs, 3 runs (at most 128 atoms): from 71 s (1 face) to 10 min (12 faces) on 16 vCPUs (AMD EPYC), summing to 13 min.", "r²SCAN single point, 15 runs: from 23 s (60 atoms, 4 k-points, cell with vacuum) to 3.5 min (60 atoms, 45 k-points, cell with vacuum) on 16 vCPUs (AMD EPYC), summing to 14 min.", "r²SCAN single point, 4 runs: from 14 s (10 atoms, 72 k-points) to 19 s (20 atoms, 40 k-points) on 4 vCPUs (AMD EPYC), summing to 65 s.", "r²SCAN relaxation in a fixed cell, 8 runs (cell with vacuum): from 36 s (60 atoms, 6 k-points, 7 steps) to 1.7 min (120 atoms, 4 k-points, 5 steps) on 16 vCPUs (AMD EPYC), summing to 8.3 min.", "r²SCAN single point with band energies, 4 runs (cell with vacuum): from 1.7 min (80 atoms, 8 k-points, bands at 17 k-points) to 3.1 min (100 atoms, 9 k-points, bands at 16 k-points) on 16 vCPUs (AMD EPYC), summing to 10 min.", "r²SCAN single point with band energies, 2 runs (10 atoms, bands at 1 k-point): 7 s (48 k-points) and 8 s (60 k-points) on 4 vCPUs (AMD EPYC).", "HSE06 single point with band energies (10 atoms, 60 k-points, bands at 5 k-points): 17 s on 16 vCPUs (AMD EPYC).", "HSE06 single point, 4 runs (cell with vacuum): from 2.1 min (60 atoms, 4 k-points) to 2.7 min (80 atoms, 2 k-points) on 16 vCPUs (AMD EPYC), summing to 9.5 min.", "Together these used 15 vCPU-hours.", "These runs were for 5 cuts of its faces together."]}}